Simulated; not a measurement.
{"material": "amorphous Sn₆₃In₂₉Ga₈ oxide", "nominal_atomic_percent": {"Ga": 2.84, "In": 10.3, "O": 64.48, "Sn": 22.38}, "how_its_cells_were_made": "The learned potential PET-MAD-S 1.6 cooled 6 melts of about 101 atoms (starting temperature 3400 to 4000 K) at 74 to 240 K/ps, with its pressure corrected to DFT's, to 45% of their starting temperature, and then to 300 K in a few ps. VASP, in r²SCAN+rVV10 without spin, then relaxed each glass's atoms and volume at 0 K. Springs kept the hot anions from pairing. So fast a quench leaves more disorder than a real glass has, and the composition may really crystallise or unmix.", "cell": "Number 2 of 6. One cell's values scatter about the glass's.", "atoms_in_the_cell": {"Ga": 3, "In": 11, "O": 67, "Sn": 23}, "structure": {"method": "A learned potential's quench, last relaxed in r²SCAN+rVV10 by our DFT code.", "cubic_cell_side_angstrom": 10.943, "positions_angstrom": {"Ga": [[8.85, 7.53, 8.65], [7.9, 7.69, 1.06], [3.05, 9.3, 9.23]], "In": [[7.37, 9.6, 4.66], [5.22, 7.08, 3.12], [9.43, 5.08, 10.77], [5.67, 1.13, 2.28], [3.25, 6.07, 7.8], [1.04, 4.02, 6.48], [5.57, 3.09, 7.81], [10.03, 2.22, 4.01], [2.25, 1.81, 3.27], [7.01, 5.69, 6.23], [10.87, 8.61, 0.22]], "O": [[1.04, 1.79, 7.28], [2.32, 5.94, 9.73], [5.82, 10.15, 6.14], [8.63, 5.66, 4.75], [0.7, 0.76, 4.32], [10.44, 10.22, 7.63], [2.74, 8.94, 3.79], [6.06, 5.11, 4.27], [4.69, 5.84, 0.46], [2.22, 10.91, 9.1], [3.11, 3.36, 10.8], [1.73, 6.07, 6.33], [3.01, 10.9, 5.96], [5.16, 2.46, 5.73], [3.89, 0.2, 3.15], [0.69, 3.29, 3.16], [0.6, 6.3, 3.9], [2.22, 8.71, 10.81], [5.72, 4.08, 9.58], [9.51, 0.45, 2.76], [7.49, 3.72, 6.78], [9.82, 7.24, 6.87], [8.5, 3.58, 9.61], [6.54, 0.6, 4.01], [7.59, 6.17, 8.38], [7.67, 8.96, 8.11], [6.88, 7.68, 5.84], [9.44, 4.98, 2.09], [10.39, 10.71, 10.55], [9.26, 8.78, 4.09], [4.87, 4.96, 6.69], [9.48, 1.51, 8.36], [5.66, 9.01, 3.62], [3.65, 5.96, 4.08], [3.89, 8.01, 1.67], [2.33, 8.22, 7.94], [7.21, 6.78, 2.5], [10.13, 3.34, 5.91], [0.74, 6.85, 1.14], [10.81, 4.47, 8.38], [8.5, 0.22, 5.77], [9.06, 9.1, 1.3], [1.19, 2.09, 9.98], [2.63, 3.03, 5.36], [6.28, 3.72, 1.97], [0.63, 8.53, 5.33], [5.18, 2.08, 0.47], [7.61, 0.01, 9.85], [4.17, 10.53, 0.16], [6.76, 10.52, 1.31], [4.11, 1.72, 8.56], [2.6, 5.15, 1.81], [7.37, 5.21, 0.31], [2.59, 3.98, 7.95], [8.07, 2.93, 4.05], [4.03, 8.06, 5.93], [8.21, 2.03, 1.02], [4.0, 3.04, 3.06], [0.3, 4.31, 0.31], [0.85, 9.48, 2.05], [2.26, 0.85, 1.31], [9.01, 7.09, 10.62], [4.98, 6.98, 8.53], [4.87, 9.56, 8.81], [6.47, 7.99, 10.8], [6.9, 1.39, 7.5], [10.63, 7.98, 9.14]], "Sn": [[9.23, 3.38, 7.76], [2.95, 1.61, 6.93], [6.0, 9.93, 10.48], [2.87, 9.82, 1.77], [4.29, 4.03, 1.3], [7.71, 4.79, 3.08], [0.31, 0.7, 8.88], [9.96, 7.07, 4.89], [10.77, 10.07, 3.61], [4.25, 9.9, 4.82], [8.75, 0.14, 0.82], [0.57, 5.07, 2.2], [1.51, 4.06, 9.68], [0.45, 8.48, 7.39], [8.3, 10.89, 7.85], [6.16, 6.09, 9.91], [2.72, 6.78, 0.56], [7.1, 1.79, 5.49], [6.99, 3.17, 0.0], [2.32, 7.29, 4.83], [5.67, 8.47, 7.25], [3.14, 1.36, 10.45], [4.33, 4.15, 4.84]]}}, "density": {"method": "The volume that VASP's r²SCAN+rVV10 gave after the learned potential's quench.", "known_error": "It was 4% from the measured density (root mean square) in 45 oxide glasses and dense films.", "g_per_cm3": 6.68}, "thermal_conductivity": {"method": "Calculated by the harmonic theory of Allen and Feldman, in r²SCAN+rVV10 without spin, by our plane-wave PAW DFT code. That relaxed the cell's atoms again at its volume, to 0.003 eV/Å, and found its force constants by perturbation theory, at 500 eV and Γ. They were interpolated to 4×4×4 wavevectors, with the long-ranged forces of the Born charges. A mode's diffusivity sums its couplings to the others by the heat flux, and we gave that sum's delta function a Gaussian's standard deviation of 1 meV, which is four spacings of the lower half of the modes. The modes have Bose–Einstein statistics, and the structure is frozen at every temperature. Anharmonicity, the long free paths of sound waves, any electrons' heat and a film's interfaces are left out.", "known_error": "It usually reads low, and it failed its check on films. For about 55 bulk oxide glasses at room temperature, it gave a median 0.8 of the measured value, and 0.65 to 1.1 for eight in ten. About a quarter of those were measured as diffusivities, which we multiplied by our own heat capacities. For 19 oxide and nitride films the median was 0.8 too, but that range was 0.5 to 1.6, and it predicted the changes between one laboratory's films no better than assuming none. In–Zn and In–Ga–Zn oxides read 0.45 to 0.75, and no oxide of Hf or Zr could be checked. Other temperatures are nearly unchecked, and the cold values can be much lower still, as Si₃N₄'s was at 100 K.", "at_300_k_w_per_m_k": 0.819, "along_x_y_and_z_at_300_k_w_per_m_k": [0.848, 0.826, 0.784], "by_temperature_w_per_m_k": {"100 K": 0.428, "150 K": 0.579, "200 K": 0.688, "250 K": 0.765, "300 K": 0.819, "400 K": 0.886, "500 K": 0.922, "600 K": 0.944}}, "dielectric_response": {"method": "Perturbation theory in r²SCAN+rVV10 by our DFT code, on a shifted 2×2×2 mesh, with the ions' part from the harmonic modes at Γ. One soft mode can dominate that part in a cell.", "known_error": "These weren't themselves checked against measurements. In 356 oxide cells both constants were a median 2% above those of a method in VASP, whose static constant erred by about 25% against measured oxides. That one was 1.6 to 1.8 times too high for five of nine films with much La or Zr, and only 0.4 to 0.6 of the four highest measured constants, those of Nb₂O₅, SrTa₂O₆, LaLuO₃ and a bismuth borate.", "electronic_dielectric_constant": 4.4, "static_dielectric_constant": 15.4, "mean_born_charges_e": {"Ga": 3.05, "In": 3.38, "O": -2.1, "Sn": 4.11}}, "notes_on_the_results": {"remarks": ["1 of the 6 melts showed Bragg peaks at first, and ended amorphous only when cooled again, faster."]}, "run_times": ["r²SCAN+rVV10 relaxation, perturbation theory with a field and Allen–Feldman sums in our DFT code (104 atoms): 760 s on 16 vCPUs (AMD EPYC)."]}